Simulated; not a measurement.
{"formula": "CaY2HfO6", "space_group": "R3", "property": "Raman spectrum", "method": {"name": "harmonic modes at Γ, from force constants, Born charges and Raman tensors by perturbation theory in r²SCAN, with Placzek's formula for a powder's areas at 532 nm and 300 K, off resonance", "program": "The DFT code, with our own scripts for the modes, their symmetries and their areas", "known_error": "In our tests on 40 insulators, half of 110 measured Raman lines were met within 1.4%, and nine in ten within 7%; the line of largest area was the one that is measured strongest in 8 of 10 crystals (whose spectra we took from memory), and no efficiency was set against a measured one."}, "notes": ["Strongest means of largest area. Widths aren't calculated, and a narrow line may stand taller.", "Only a few kinds of bond are examined in naming a mode's motion, so it may also stretch others.", "Stability away from Γ wasn't calculated.", "The values leave out spin–orbit coupling.", "The remaining notes are on the crystal's structure and ground state.", "The gap in r²SCAN is typically 20 to 30% too narrow, by our tests."], "structure": {"cell": {"a": 5.692, "c": 14.922}, "sites": [["Ca", "3a", 0, 0, 0], ["Y", "3a", 0, 0, 0.2186], ["Y", "3a", 0, 0, 0.7212], ["Hf", "3a", 0, 0, 0.5093], ["O", "9b", 0.0073, 0.3699, 0.7803], ["O", "9b", 0.0584, 0.6732, 0.2733]], "relaxed_in": "r²SCAN", "starting_structure": "a calculated one from the Alexandria database"}, "values": {"lines_allowed_by_symmetry": 18, "strongest_line_cm-1": 508, "strongest_line_percent_of_area": 26, "strongest_line_efficiency_1e-9_per_cm_per_sr": 65, "total_efficiency_1e-9_per_cm_per_sr": 250, "lines": [{"frequency_cm-1": 141, "symmetry": "A", "area_percent_of_strongest": 3, "kinetic_energy_and_motion": "Y 58%, Hf 29%"}, {"frequency_cm-1": 173, "symmetry": "E", "area_percent_of_strongest": 17, "kinetic_energy_and_motion": "Y 58%, Hf 36%"}, {"frequency_cm-1": 211, "symmetry": "A", "area_percent_of_strongest": 17, "kinetic_energy_and_motion": "Y 59%, Ca 28%"}, {"frequency_cm-1": 217, "symmetry": "E", "area_percent_of_strongest": 21, "kinetic_energy_and_motion": "Y 65%"}, {"frequency_cm-1": 246, "symmetry": "A", "area_percent_of_strongest": 9, "kinetic_energy_and_motion": "Ca 38%, O 38%, Y 24%"}, {"frequency_cm-1": 252, "symmetry": "E", "area_percent_of_strongest": 39, "kinetic_energy_and_motion": "O 48%, Ca 33%, Y 16%"}, {"frequency_cm-1": 272, "symmetry": "E", "area_percent_of_strongest": 52, "kinetic_energy_and_motion": "O 55%, Ca 28%"}, {"frequency_cm-1": 289, "symmetry": "A", "area_percent_of_strongest": 5, "kinetic_energy_and_motion": "O 47%, Hf 20%, Y 19%"}, {"frequency_cm-1": 304, "symmetry": "E", "area_percent_of_strongest": 8, "kinetic_energy_and_motion": "O 82%"}, {"frequency_cm-1": 328, "symmetry": "A", "area_percent_of_strongest": 8, "kinetic_energy_and_motion": "O 98%"}, {"frequency_cm-1": 376, "symmetry": "E", "area_percent_of_strongest": 20, "kinetic_energy_and_motion": "O 93%; stretches Y–O"}, {"frequency_cm-1": 386, "symmetry": "A", "area_percent_of_strongest": 9, "kinetic_energy_and_motion": "O 96%; stretches Y–O"}, {"frequency_cm-1": 422, "symmetry": "E", "area_percent_of_strongest": 37, "kinetic_energy_and_motion": "O 96%; stretches Hf–O and Y–O"}, {"frequency_cm-1": 449, "symmetry": "A", "area_percent_of_strongest": 14, "kinetic_energy_and_motion": "O 98%; stretches Hf–O"}, {"frequency_cm-1": 475, "symmetry": "E", "area_percent_of_strongest": 2, "kinetic_energy_and_motion": "O 97%"}, {"frequency_cm-1": 508, "symmetry": "E", "area_percent_of_strongest": 100, "kinetic_energy_and_motion": "O 99%; stretches Y–O and Hf–O"}, {"frequency_cm-1": 586, "symmetry": "A", "area_percent_of_strongest": 5, "kinetic_energy_and_motion": "O 100%; stretches Y–O"}, {"frequency_cm-1": 644, "symmetry": "A", "area_percent_of_strongest": 12, "kinetic_energy_and_motion": "O 100%; stretches Hf–O"}], "optical_modes_by_where_symmetry_allows_them": {"Raman and infrared": "9A + 9E"}, "mean_electronic_permittivity": 3.81}, "ground_state": {"method": "r²SCAN", "program": "dft", "energy_above_hull_meV_per_atom": 49, "magnetic_order": "none"}, "notes_on_the_results": {"notes": ["For the three strongest lines, the sites with at least 15% of the kinetic energy are: O1 (65%) and O2 (34%) in the E line at 508 cm⁻¹; O1 (51%) and Ca (28%) in the E line at 272 cm⁻¹; Ca (33%), O1 (31%) and O2 (17%) in the E line at 252 cm⁻¹. An element's sites are numbered in the structure's order.", "Polar modes are given at their transverse frequencies, with only the Raman area that is scattered within about 15 cm⁻¹ of those. Their longitudinal and oblique waves scatter at other frequencies, up to 652 cm⁻¹, and are left out of the lines, the total and the shares."]}, "run_times": {"this_property": ["r²SCAN DFPT Γ-point phonons, permittivity and Born charges with their ground state (10 atoms, 4×4×4 k-mesh, further k-points of its own for the field's response): 23 s on 16 vCPUs (Intel Xeon).", "r²SCAN DFPT Raman tensors and χ⁽²⁾ with their ground state (10 atoms, 3×3×3 k-mesh, 4×4×4 k-mesh for the density and further k-points of its own for the field's response): 49 s on 16 vCPUs (Intel Xeon).", "Together these used 19 vCPU-minutes."]}}